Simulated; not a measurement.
{"formula": "TiRuOsGe", "space_group": "F-43m", "property": "refractive index and optical absorption", "method": {"name": "r²SCAN by independent particles, moved to HSE06's gap, without excitons, local fields, phonons or spin–orbit coupling", "program": "our DFT code", "known_error": "In our tests on 54 crystals with direct gaps over 1.2 eV, it missed the refractive index measured below the gap by 3% on average, while Abbe numbers were about a quarter too high, and absorption near the edge was often only half the measured."}, "notes": ["The onsets share the error of HSE06's gap. In our tests on 13 compounds of Ru, Rh or Os without moments, to which it gave under 2.3 eV, HSE06's gap was always wider than the measured one, by 0.35 eV on average.", "The remaining notes are on the crystal's structure and ground state.", "In an intermetallic compound, boride, carbide or silicide of a transition metal, the gap in r²SCAN can be too wide as well as too narrow."], "caution": "Some of these results are doubtful; see the notes after them.", "values": {"refractive_index_at_long_wavelengths": 4.7, "electronic_permittivity": 22.1, "refractive_index_at_589_nm": 5.7, "abbe_number": null, "onset_of_direct_absorption_at_1_per_μm_eV": 1.28, "onset_above_band_gap_eV": 0.59, "onset_of_direct_absorption_at_10_per_μm_eV": 2.07, "direct_absorption_at_589_nm_per_μm": 11, "efficiency_of_an_ideal_solar_cell_0.5_μm_thick_by_direct_absorption_percent": 13.2}, "structure": {"cell": {"a": 6.063}, "sites": [["Ti", "4a", 0, 0, 0], ["Ru", "4c", 0.25, 0.25, 0.25], ["Os", "4d", 0.75, 0.75, 0.75], ["Ge", "4b", 0.5, 0.5, 0.5]], "relaxed_in": "r²SCAN", "starting_structure": "a calculated one from the Alexandria database"}, "ground_state": {"method": "r²SCAN", "program": "our DFT code", "energy_above_hull_meV_per_atom": 0, "magnetic_order": "none"}, "repeats": [{"of": "an absorption spectrum", "report": ["Where the record gives no value, any figure that this repeat has for it isn't a value either.", "Optical spectrum by independent particles, in VASP with r²SCAN, on the structure that r²SCAN relaxed in our DFT code, without excitons, local fields, phonons or spin–orbit coupling. It takes from our DFT code what the highest bands add to ε₁. VASP's own direct gap at our DFT code's k-point is 0.70 eV, against 0.69 in our DFT code. VASP's spectrum is moved to the first run's gaps in HSE06, which weren't repeated here.", "It gives: Kane energy of the transition across the least direct gap, 2.65 eV; photon energy at which absorption reaches 1 per μm, 1.33 eV; height of the onset of absorption above the band gap, 0.64 eV; absorption coefficient at 589 nm, 10.77 per μm; spread of the onset of absorption between polarisations, 0.00 eV; refractive index at 589 nm, 5.69; birefringence at 589 nm, 0.000; electronic permittivity by independent particles, 22.06; long-wave birefringence by independent particles, 0.000; limiting solar efficiency of a film 500 nm thick, 12.8%."]}], "notes_on_the_results": {"notes": ["Every transition is moved up by 0.57 eV, which makes the least direct gap 1.27 eV, as in HSE06. The band gap in HSE06 is 0.68 eV, and without phonons nothing is absorbed between the two.", "The transition across r²SCAN's least direct gap, at Γ, is allowed: its Kane energy 2|p|²/m is 2.66 eV, as a mean over polarisations. Several states lie at each end, and the Kane energy is summed over those at one end.", "Up to 8 eV, the mean ε₂, smoothed by 0.1 eV, has a peak of 38 at 3.4 eV.", "Light of 589 nm lies above the direct gap, so the index there is the real part of a complex one, which we haven't tested and which can change fast with the wavelength. The index rises by 0.4917 from 656 to 486 nm, for an Abbe number of 9.6, which doesn't count, since the crystal absorbs at or near those wavelengths.", "Sunlight (AM1.5G) offers 61.0 mA/cm² above the band gap of 0.68 eV, of which a film 500 nm thick on a mirror, with no reflection at its front, absorbs 36.3 by direct transitions. With only the radiative loss of a perfect absorber with that gap, a film's efficiency would be 13.2%. With so indirect a gap a real film also absorbs with a phonon's help, as silicon does, and could be far more efficient."]}, "run_times": {"this_property": ["Our DFT code, HSE06 single point with band energies (4 atoms, 7×7×7 k-mesh, bands at 2 k-points): 14 s on 16 vCPUs (AMD EPYC).", "Our DFT code, r²SCAN single point with independent-particle optics (4 atoms, 1,024 k-points, 57 bands, k·p interpolation between the k-points): 36 s on 4 vCPUs (Intel Xeon).", "Our DFT code, r²SCAN single point with independent-particle optics (4 atoms, 1,024 k-points, 1 k-point for the optics, 21 empty bands): 14 s on 4 vCPUs (Intel Xeon).", "Together these used 7.1 vCPU-minutes."]}}